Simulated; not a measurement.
{"conductor": "Mo (bcc)", "space_group": "Im-3m (229)", "shape": "a free-standing (111) film", "atoms_in_the_bare_cut's_repeat": "Mo13", "nominal_thickness_nm_at_r²SCAN's_lattice": 1.18, "series": ["The (111) films of Mo (bcc)", "Conductors' bare films of about 1.15 nm in thickness"], "about": "The ballistic conductance counts the channels that are open along the current, with the atoms at rest. It's the most that this perfect periodic structure could pass, with ideal contacts, and isn't a resistivity: a real line conducts far less once it's longer than a mean free path, and roughness can scatter its surface's states most.", "method": "Plane-wave PAW DFT in VASP, in r²SCAN, PBEsol, RPBE and PBEsol+SOC, at 450 eV, with the datasets Mo_pv, about 15 Å of vacuum and no dipole correction. The structure is r²SCAN's, and in PBEsol and RPBE it's scaled evenly to that method's own bulk volume, without being relaxed again. PBEsol+SOC adds spin–orbit coupling to PBEsol's converged potential, without further self-consistency. The self-consistent run, which gives the work function, has a Gaussian smearing of 0.06 eV, and k-points that span 60 Å or more. In its fixed potential we took the bands and their slopes at 616 k-points in r²SCAN, on a mesh that is 3 times as fine near the Fermi level. Our own script then continued each level linearly across its cell of that mesh, found the chemical potential at 300 K, and averaged the number of open channels over the electrons' energies. The bulk's values are calculated likewise, along the same direction. The nominal thickness is that of a layer that holds the conductor's atoms at the bulk's mean volume for an atom. The excess energy is at 0 K, over as much of the bulk crystal as its atoms make. 1 fΩ m² is 10⁻¹⁵ Ω m², and one quantum is 77.5 µS.", "structure_found_by": "It's a flat cut through the crystal. It keeps r²SCAN's bulk lattice along its plane, in the shortest repeat. PBEsol relaxed all its atoms, both as cut and from a shaken start with no symmetry. The shaken one ended no lower, to within 6 meV, so r²SCAN then relaxed the other. Longer repeats and other packings weren't searched, so it needn't be the lowest form, and a real film might reconstruct or break up. r²SCAN's relaxation has 0.1 eV of smearing, and k-points that span 40 Å or more. With those it also tried a start with parallel moments and one with mixed signs. No moment of 0.1 μB stayed that lowers the cell by 3 meV, so the final runs start with no spin.", "tests": "Our sums gave free electrons' exact conductance within 1% in one, two and three dimensions, but they can miscount at a node or a small gap, usually upwards, unless the mesh there is very fine. Several metals' bulk conductances are within about 1% of those that a second code, our DFT code, gave by another method, and CoSi's and CuAl2's within 3%. A finer mesh moved most tested bulks' by at most about 1%. In seven films, of Cu, Ru, Mo, NiAl, MoP, CoSi and NbAs, a cutoff of 600 eV, 5 Å more vacuum, denser k-points or a finer mesh for the bands moved r²SCAN's conductance by at most 1.1%, its excess energy by 0.4% and its work function by 0.03 eV (0.7%). ", "lab_check": "The conductance hasn't been checked against measurements. The work functions missed our check, on 24 clean faces of ten elements, in films of 1.5 nm or more, against Derry, Kern and Worth's recommended values (as arXiv:1902.07811 quotes them). On average r²SCAN's were 0.28 eV (5.9%) off, PBEsol's 0.20 eV (4.2%) and RPBE's 0.41 eV (8.7%), mostly too low, where our mark was 5%. Their changes between faces were 38 to 43% off, against a mark of 35%, though about 89% had the right sign.", "results": {"r²SCAN": {"ballistic_conductance_along": {"[10-1]": {"in_quanta_of_2e2_over_h_per_nm_of_width": 7.5, "per_area_of_the_cross_section_per_fOhm_m2": 0.491, "the_bulk's_per_fOhm_m2": 1.15, "over_the_bulk's": 0.427, "quanta_with_the_chemical_potential_shifted_by_eV": {"-0.2": 9.89, "-0.1": 8.45, "+0.1": 5.96, "+0.2": 7.44}, "conductivity_over_the_bulk's_if_all_states_had_one_lifetime": 0.142}, "[1-21]": {"in_quanta_of_2e2_over_h_per_nm_of_width": 7.46, "per_area_of_the_cross_section_per_fOhm_m2": 0.489, "the_bulk's_per_fOhm_m2": 1.19, "over_the_bulk's": 0.41, "quanta_with_the_chemical_potential_shifted_by_eV": {"-0.2": 9.94, "-0.1": 8.49, "+0.1": 5.97, "+0.2": 7.5}, "conductivity_over_the_bulk's_if_all_states_had_one_lifetime": 0.142}}, "density_of_states_at_the_chemical_potential_per_eV_and_atom_of_the_conductor": 0.634, "the_bulk's_density_of_states": 0.543, "work_function_eV": 3.9, "excess_energy_eV_per_atom": 0.534, "excess_energy_per_nominal_surface_J_m2": 3.23}, "PBEsol": {"lengths_scaled_by": 0.992, "ballistic_conductance_along": {"[10-1]": {"in_quanta_of_2e2_over_h_per_nm_of_width": 7.99, "per_area_of_the_cross_section_per_fOhm_m2": 0.527, "the_bulk's_per_fOhm_m2": 1.23, "over_the_bulk's": 0.427, "quanta_with_the_chemical_potential_shifted_by_eV": {"-0.2": 10.2, "-0.1": 9.37, "+0.1": 6.6, "+0.2": 8.23}, "conductivity_over_the_bulk's_if_all_states_had_one_lifetime": 0.147}, "[1-21]": {"in_quanta_of_2e2_over_h_per_nm_of_width": 7.93, "per_area_of_the_cross_section_per_fOhm_m2": 0.523, "the_bulk's_per_fOhm_m2": 1.28, "over_the_bulk's": 0.409, "quanta_with_the_chemical_potential_shifted_by_eV": {"-0.2": 10.3, "-0.1": 9.32, "+0.1": 6.62, "+0.2": 8.37}, "conductivity_over_the_bulk's_if_all_states_had_one_lifetime": 0.147}}, "density_of_states_at_the_chemical_potential_per_eV_and_atom_of_the_conductor": 0.654, "the_bulk's_density_of_states": 0.584, "work_function_eV": 3.99, "excess_energy_eV_per_atom": 0.547, "excess_energy_per_nominal_surface_J_m2": 3.36}, "RPBE": {"lengths_scaled_by": 1.0062, "ballistic_conductance_along": {"[10-1]": {"in_quanta_of_2e2_over_h_per_nm_of_width": 7.77, "per_area_of_the_cross_section_per_fOhm_m2": 0.505, "the_bulk's_per_fOhm_m2": 1.17, "over_the_bulk's": 0.433, "quanta_with_the_chemical_potential_shifted_by_eV": {"-0.2": 10.0, "-0.1": 9.16, "+0.1": 6.39, "+0.2": 7.71}, "conductivity_over_the_bulk's_if_all_states_had_one_lifetime": 0.147}, "[1-21]": {"in_quanta_of_2e2_over_h_per_nm_of_width": 7.72, "per_area_of_the_cross_section_per_fOhm_m2": 0.502, "the_bulk's_per_fOhm_m2": 1.21, "over_the_bulk's": 0.415, "quanta_with_the_chemical_potential_shifted_by_eV": {"-0.2": 10.1, "-0.1": 9.21, "+0.1": 6.36, "+0.2": 7.86}, "conductivity_over_the_bulk's_if_all_states_had_one_lifetime": 0.147}}, "density_of_states_at_the_chemical_potential_per_eV_and_atom_of_the_conductor": 0.697, "the_bulk's_density_of_states": 0.602, "work_function_eV": 3.74, "excess_energy_eV_per_atom": 0.472, "excess_energy_per_nominal_surface_J_m2": 2.82}, "PBEsol+SOC": {"lengths_scaled_by": 0.992, "ballistic_conductance_along": {"[10-1]": {"in_quanta_of_2e2_over_h_per_nm_of_width": 7.76, "per_area_of_the_cross_section_per_fOhm_m2": 0.512, "the_bulk's_per_fOhm_m2": 1.22, "over_the_bulk's": 0.419, "quanta_with_the_chemical_potential_shifted_by_eV": {"-0.2": 10.1, "-0.1": 9.18, "+0.1": 6.47, "+0.2": 8.03}, "conductivity_over_the_bulk's_if_all_states_had_one_lifetime": 0.14}, "[1-21]": {"in_quanta_of_2e2_over_h_per_nm_of_width": 7.72, "per_area_of_the_cross_section_per_fOhm_m2": 0.51, "the_bulk's_per_fOhm_m2": 1.27, "over_the_bulk's": 0.403, "quanta_with_the_chemical_potential_shifted_by_eV": {"-0.2": 10.2, "-0.1": 9.17, "+0.1": 6.49, "+0.2": 8.13}, "conductivity_over_the_bulk's_if_all_states_had_one_lifetime": 0.14}}, "density_of_states_at_the_chemical_potential_per_eV_and_atom_of_the_conductor": 0.652, "the_bulk's_density_of_states": 0.583}}, "agreement_on_the_conductance_per_area": {"[10-1]": {"range_across_methods_as_percent_of_their_mean": 7, "it_is": "below the bulk's in every method"}, "[1-21]": {"range_across_methods_as_percent_of_their_mean": 7, "it_is": "below the bulk's in every method"}}, "inside_the_film": {"about": "In r²SCAN. The shares of the conductance along [10-1] weigh each state by its projections on the atoms' spheres, which favour d orbitals.", "layers": 13, "spacings_of_the_top_layers_in_the_bulk_and_here_A": [[0.91, 0.734], [0.911, 0.725], [0.911, 1.003]], "percent_of_the_conductance_by_layer_from_the_top": [["Mo", 10.4], ["Mo", 6.5], ["Mo", 8.8], ["Mo", 7.6], ["Mo", 5.1], ["Mo", 9.3], ["Mo", 4.6], ["Mo", 9.3], ["Mo", 5.1], ["Mo", 7.6], ["Mo", 8.8], ["Mo", 6.5], ["Mo", 10.4]]}, "structure_in_r²SCAN": {"repeat_A": [[4.4605, 0.0, 0.0], [2.2303, 3.8629, 0.0]], "currents'_directions": {"[10-1]": [1.0, 0.0, 0.0], "[1-21]": [0.0, -1.0, 0.0]}, "atoms_A": [["Mo", 0.0, 0.0, 7.737], ["Mo", 4.461, 2.575, 8.471], ["Mo", 2.23, 1.288, 9.195], ["Mo", 0.0, 0.0, 10.199], ["Mo", 4.461, 2.575, 11.093], ["Mo", 2.23, 1.288, 12.021], ["Mo", 0.0, 0.0, 12.95], ["Mo", 4.461, 2.575, 13.879], ["Mo", 2.23, 1.288, 14.807], ["Mo", 0.0, 0.0, 15.701], ["Mo", 4.461, 2.575, 16.705], ["Mo", 2.23, 1.288, 17.429], ["Mo", 0.0, 0.0, 18.163]]}, "run_times": ["r²SCAN relaxation of a bulk crystal, in VASP, 2 runs (1 atoms): 13 to 24 s each on 16 vCPUs (AMD EPYC).", "r²SCAN bands of a bulk crystal, in VASP (1 atoms): 185 s on 16 vCPUs (AMD EPYC).", "PBEsol relaxation of a bulk crystal, in VASP, 2 runs (1 atoms): 6 to 12 s each on 16 vCPUs (AMD EPYC).", "PBEsol bands of a bulk crystal, in VASP (1 atoms): 104 s on 16 vCPUs (AMD EPYC).", "RPBE relaxation of a bulk crystal, in VASP, 2 runs (1 atoms): 9 to 10 s each on 16 vCPUs (AMD EPYC).", "RPBE bands of a bulk crystal, in VASP (1 atoms): 79 s on 16 vCPUs (AMD EPYC).", "PBEsol bands with spin–orbit coupling of a bulk crystal, in VASP (1 atoms): 336 s on 16 vCPUs (AMD EPYC).", "PBEsol relaxation of a film, in VASP, 2 runs (13 atoms): 360 to 966 s each on 16 vCPUs (AMD EPYC, Intel Xeon).", "r²SCAN relaxation of a film, in VASP (13 atoms): 851 s on 16 vCPUs (AMD EPYC).", "r²SCAN single point of a film, in VASP, 2 runs (13 atoms): 938 to 952 s each on 16 vCPUs (AMD EPYC).", "r²SCAN bands of a film, in VASP (13 atoms): 7,557 s on 16 vCPUs (AMD EPYC).", "r²SCAN single point of a bulk crystal, in VASP (1 atoms): 40 s on 16 vCPUs (AMD EPYC).", "PBEsol bands of a film, in VASP (13 atoms): 6,861 s on 16 vCPUs (AMD EPYC).", "PBEsol single point of a bulk crystal, in VASP (1 atoms): 35 s on 16 vCPUs (AMD EPYC).", "RPBE bands of a film, in VASP (13 atoms): 2,349 s on 16 vCPUs (Intel Xeon).", "RPBE single point of a bulk crystal, in VASP (1 atoms): 20 s on 16 vCPUs (AMD EPYC).", "PBEsol bands with spin–orbit coupling of a film, in VASP (13 atoms): 19,119 s on 16 vCPUs (Intel Xeon)."]}